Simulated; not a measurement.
{"formula": "Ca3GaSn3", "space_group": "C2/m", "property": "band gap", "method": {"name": "HSE06, without phonons or spin–orbit coupling", "program": "dft", "known_error": "In our tests HSE06 closed several narrow gaps, of up to 0.3 eV, and an optical one of 0.75 eV. A zero can also be false where the real crystal has a lower symmetry."}, "structure": {"cell": {"a": 11.537, "b": 4.74, "c": 15.023, "beta": 107.88}, "sites": [["Ca", "4i", 0.0157, 0, 0.3804], ["Ca", "4i", 0.1034, 0, 0.9229], ["Ca", "4i", 0.2245, 0, 0.2292], ["Ga", "4i", 0.2867, 0, 0.6125], ["Sn", "4i", 0.3515, 0, 0.4491], ["Sn", "4i", 0.3855, 0, 0.9234], ["Sn", "4i", 0.4926, 0, 0.7697]], "relaxed_in": "r²SCAN", "starting_structure": "a calculated one from the Alexandria database"}, "values": {"band_gap_eV": 0.0, "band_gap_with_spin_orbit_eV": null}, "ground_state": {"method": "r²SCAN", "program": "dft", "energy_above_hull_meV_per_atom": 46, "band_gap_eV": 0.0, "band_gap_with_spin_orbit_eV": 0.0, "magnetic_order": "none"}, "notes_on_the_results": {"notes": ["HSE06 with spin–orbit coupling wasn't run, since so plain a metal would have no gap with it either."]}, "run_times": {"this_property": ["HSE06 single point with band energies (14 atoms, 54 k-points, bands at 8 k-points): 32 s on 32 vCPUs (AMD EPYC)."]}}